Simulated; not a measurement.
{"material": "amorphous SiO₂/largely crystalline HfO₂ with an oxide layer of 75% Ti and 25% C", "family": "dipole layers between amorphous silica and largely crystalline hafnia", "design": {"dopant": "Ti", "codopant": "C", "share": 25}, "added_cations_1e14_per_cm2": {"C": 1.81, "Ti": 5.44}, "method": "Learned potentials made this structure. NEP89 quenched the two films, and PET-MAD relaxed them, and then, with every mass set to 25 u, melted the middle of the stack at 5000 K, held it at 3200 K for 4.5 ps, cooled it to 1400 K in 9 ps and then to 100 K, and relaxed it. r²SCAN at 500 eV (PAW, Γ point, dipole correction) then relaxed it for up to 12 steps, towards 0.12 eV/Å. Atoms tagged 0 stayed where the potentials put them, and those tagged 2 moved as one body. The undoped stacks' and crystalline oxides' values were calculated beforehand in the DFT code, with the same PAW files. A threshold shift is the vacuum step of a blank, which is the same stack with a layer of HfO₂, less this stack's. In trials with C alone, no chain of bonds joined the silica to the hafnia in 12 of 16 cells. The shift of such a cell is that of two separate faces with the oxide between them, and not of a bonded gate stack. About half of the carbon was free CO₂.", "check_against_measurements": "This method missed its check: for six elements, differences between mean shifts were 0.32 V off, where 0.25 was allowed and predicting no change gives 0.44. That supports a large change's direction, and not its size. The other quantities are unchecked. No measured shift was compared for C. Measured with Ti alone, in other stacks: about +0.25 V for 1 nm of its oxide (Maeng et al., Applied Physics Letters 96, 082905, 2010).", "limits": "There is no silicon channel, gate metal or fixed charge, and the layer was put at the interface by hand. The potentials have no explicit long-range electrostatics. PET-MAD's energies favour large dipoles more than r²SCAN's do, so it probably exaggerates differences between layers. The slab's free faces can set its gap. The melt's height is fixed by an assumed volume for each oxide, which the added thickness mostly repeats.", "note": "This is one small glass. Its step scatters from glass to glass by 0.6 to 1.2 V, depending on the layer, so only the mean of many is a prediction. A state's shares are as the DFT code divides it among the atoms, and another division would give other shares.", "zero_of_the_shifts": "The blank only adds HfO₂ to HfO₂, which should shift nothing, yet its vacuum step lies 0.26 ± 0.05 V from that of the stack with no layer, for an unknown cause. So the zero of these shifts is unsure by about that much, and those from the blank were mostly more negative than the measured ones. This layer's mean shift is negative from the blank and positive from the stack with no layer, so the calculation doesn't show which way it moves a threshold.", "threshold_shift_of_all_cells_V": {"mean": -0.143, "standard_error": 0.059, "cells": 124, "mean_from_the_stack_with_no_layer": 0.131}, "r2SCAN": {"vacuum_step_hafnia_less_silica_eV": -1.975, "slab_gap_eV": 3.475, "highest_filled_state_shares": {"Si": 0.0, "O": 0.94, "Hf": 0.06, "Ti": 0.01, "C": 0.0}, "lowest_empty_state_shares": {"Si": 0.0, "O": 0.21, "Hf": 0.03, "Ti": 0.77, "C": 0.0}, "threshold_shift_V": 0.502, "largest_force_left_eV_per_angstrom": 0.09, "dopants": {"C": {"effective_coordination_number": 1.99, "oxygen_bond_angstrom": 1.161, "share_of_its_oxygens_on_Si": 0.0, "share_of_its_oxygens_on_Hf": 0.0}, "Ti": {"effective_coordination_number": 3.96, "oxygen_bond_angstrom": 1.835, "share_of_its_oxygens_on_Si": 0.3, "share_of_its_oxygens_on_Hf": 0.5}}, "Si_O_Si_bridges": 45, "oxygens_on_one_Si": 6, "O_O_bonds": 0}, "structure_from_the_learned_potentials": {"cell_angstrom": [10.5, 10.5, 29.0], "elements": "Si Si O O O O O Si O O Si O O O Si O O O Si O O Si Si O O O O Si O O O O Si O Si O Si O Si O O O O O Si O Si Si Si O O Si Si O O O O O O Si O O O O O Si O Si Si O Si O O O O Hf O Hf Hf Hf O O O O O O Hf Hf Hf O O O Hf Hf Hf O O O O O Hf O O O O Hf Hf O O Hf O Hf O O O Hf Hf O O O Hf Hf O O Hf O Hf Hf O Hf O Hf O O O O O O O O O O O O O O Ti Ti Ti O C O O Ti C O O O O O O O O O Ti Ti O O", "tags": "000111010100000011001001000110110001111011011111100000000101101100010110222122122112112112122112112122221111222212121212121111222122111111112222111111111111111111111111", "positions_angstrom": [[7.484, 8.54, 6.06], [7.099, 0.85, 6.049], [1.597, 6.34, 5.718], [5.674, 0.699, 11.967], [5.52, 4.557, 11.931], [8.24, 0.232, 11.45], [4.735, 9.194, 8.727], [2.153, 10.218, 10.9], [6.748, 2.186, 5.182], [9.894, 2.107, 11.057], [2.865, 2.581, 6.185], [6.34, 3.605, 7.293], [8.898, 7.745, 6.107], [1.711, 3.65, 5.748], [1.023, 4.974, 6.359], [5.766, 0.5, 6.948], [2.844, 4.911, 12.049], [8.086, 5.009, 11.903], [5.43, 6.338, 5.824], [4.28, 2.982, 5.545], [7.106, 2.624, 10.88], [6.027, 9.98, 8.199], [9.657, 0.68, 7.879], [8.874, 7.68, 10.788], [5.428, 6.012, 7.439], [2.886, 7.628, 7.675], [1.308, 4.886, 7.961], [4.056, 3.879, 11.754], [1.273, 6.235, 10.351], [9.919, 5.189, 6.168], [6.553, 0.374, 9.459], [0.196, 5.043, 12.464], [6.574, 5.019, 8.076], [10.076, 2.051, 8.673], [5.82, 3.424, 5.752], [1.529, 3.222, 9.952], [6.875, 0.999, 10.93], [4.059, 2.636, 12.805], [1.509, 5.851, 11.932], [6.456, 7.503, 5.394], [2.75, 0.998, 10.096], [9.877, 4.572, 9.615], [7.07, 8.876, 7.608], [1.71, 7.225, 12.782], [6.891, 4.231, 11.12], [6.626, 4.87, 9.654], [9.2, 5.145, 13.124], [5.205, 1.563, 13.275], [9.689, 0.484, 10.756], [3.097, 2.569, 7.784], [2.08, 8.963, 5.588], [1.762, 10.338, 6.419], [2.645, 7.499, 6.07], [8.332, 1.097, 7.068], [2.472, 10.2, 7.863], [7.482, 9.965, 5.248], [10.321, 6.966, 8.118], [2.421, 8.875, 10.016], [4.007, 6.961, 5.381], [0.449, 5.729, 9.071], [2.944, 9.923, 12.269], [2.395, 1.121, 5.664], [9.504, 10.302, 9.238], [4.028, 3.295, 10.212], [0.201, 0.15, 6.748], [9.241, 6.435, 6.997], [7.943, 5.784, 7.688], [10.433, 3.056, 9.855], [3.154, 8.936, 8.596], [0.566, 10.315, 11.299], [2.865, 2.486, 9.421], [5.884, 4.93, 5.096], [5.576, 4.112, 21.888], [5.578, 7.613, 21.881], [8.103, 0.619, 22.082], [0.058, 7.577, 19.809], [8.1, 7.617, 22.079], [4.319, 0.612, 23.465], [5.456, 0.622, 19.82], [9.569, 4.115, 23.477], [2.849, 7.609, 22.072], [1.234, 7.797, 18.179], [3.229, 6.036, 16.166], [0.329, 0.625, 21.884], [8.813, 3.921, 14.117], [1.341, 5.839, 20.024], [4.321, 4.11, 23.47], [8.019, 2.132, 18.468], [2.626, 9.224, 18.564], [5.609, 2.364, 23.845], [1.452, 2.379, 20.21], [0.325, 4.113, 21.894], [9.569, 7.616, 23.466], [7.803, 5.913, 18.417], [10.347, 4.1, 19.813], [3.17, 2.358, 23.9], [4.208, 9.464, 19.788], [7.793, 2.433, 16.495], [0.361, 9.367, 23.828], [6.6, 7.692, 18.446], [1.738, 9.363, 22.361], [0.327, 7.611, 21.883], [2.853, 0.616, 22.074], [3.17, 9.36, 23.886], [9.407, 9.249, 19.917], [0.118, 0.566, 19.758], [5.114, 4.224, 19.788], [6.678, 2.378, 20.129], [8.42, 5.87, 23.898], [9.573, 0.616, 23.468], [5.58, 0.623, 21.886], [1.733, 2.363, 22.374], [0.488, 5.943, 16.505], [5.609, 9.364, 23.832], [2.879, 1.908, 16.471], [6.985, 5.865, 22.37], [2.486, 2.513, 18.356], [8.101, 4.116, 22.091], [3.731, 7.427, 18.214], [3.171, 5.865, 23.896], [5.168, 7.498, 19.826], [6.988, 9.367, 22.369], [9.463, 2.215, 20.017], [8.17, 5.404, 16.422], [7.931, 9.321, 18.525], [9.221, 0.5, 18.185], [4.318, 7.61, 23.46], [1.733, 5.86, 22.373], [8.422, 9.366, 23.897], [2.001, 5.828, 17.858], [0.36, 5.867, 23.844], [6.985, 2.366, 22.376], [6.776, 9.456, 20.278], [1.044, 3.963, 18.177], [6.626, 0.463, 18.219], [4.124, 5.835, 20.208], [6.65, 5.804, 20.239], [6.099, 4.645, 18.065], [1.448, 9.32, 20.281], [9.313, 6.026, 19.841], [8.421, 2.365, 23.904], [5.609, 5.864, 23.837], [0.361, 2.362, 23.847], [2.85, 4.112, 22.088], [8.682, 4.04, 18.613], [3.593, 4.322, 18.047], [4.902, 5.028, 16.626], [4.164, 7.667, 16.198], [9.418, 6.549, 15.948], [9.204, 6.492, 14.076], [7.719, 7.782, 10.811], [3.904, 8.16, 14.458], [8.232, 9.736, 15.693], [2.477, 8.716, 13.527], [8.829, 0.008, 15.047], [6.566, 7.889, 10.828], [5.633, 6.717, 16.236], [9.432, 0.74, 14.398], [6.574, 2.187, 13.878], [4.178, 2.217, 19.474], [4.496, 0.646, 14.406], [1.65, 0.541, 18.357], [1.812, 9.893, 14.79], [8.977, 7.636, 17.622], [7.348, 3.357, 15.067], [3.16, 0.391, 15.573], [5.614, 4.091, 15.365], [3.706, 9.596, 16.815]]}, "structure_after_r2SCAN": {"cell_angstrom": [10.5, 10.5, 29.0], "elements": "Si Si O O O O O Si O O Si O O O Si O O O Si O O Si Si O O O O Si O O O O Si O Si O Si O Si O O O O O Si O Si Si Si O O Si Si O O O O O O Si O O O O O Si O Si Si O Si O O O O Hf O Hf Hf Hf O O O O O O Hf Hf Hf O O O Hf Hf Hf O O O O O Hf O O O O Hf Hf O O Hf O Hf O O O Hf Hf O O O Hf Hf O O Hf O Hf Hf O Hf O Hf O O O O O O O O O O O O O O Ti Ti Ti O C O O Ti C O O O O O O O O O Ti Ti O O", "tags": "000111010100000011001001000110110001111011011111100000000101101100010110222122122112112112122112112122221111222212121212121111222122111111112222111111111111111111111111", "positions_angstrom": [[7.484, 8.54, 6.06], [7.099, 0.85, 6.049], [1.597, 6.34, 5.718], [5.618, 0.55, 11.886], [5.481, 4.46, 11.953], [8.234, 0.198, 11.455], [4.735, 9.194, 8.727], [2.124, 10.184, 10.893], [6.748, 2.186, 5.182], [9.863, 2.101, 11.056], [2.865, 2.581, 6.185], [6.34, 3.605, 7.293], [8.898, 7.745, 6.107], [1.711, 3.65, 5.748], [1.023, 4.974, 6.359], [5.766, 0.5, 6.948], [2.809, 4.768, 12.102], [8.051, 4.883, 11.888], [5.43, 6.338, 5.824], [4.28, 2.982, 5.545], [7.041, 2.552, 10.87], [6.027, 9.98, 8.199], [9.657, 0.68, 7.879], [9.122, 7.629, 11.017], [5.428, 6.012, 7.439], [2.886, 7.628, 7.675], [1.308, 4.886, 7.961], [4.032, 3.753, 11.781], [1.279, 6.134, 10.364], [9.919, 5.189, 6.168], [6.588, 0.35, 9.436], [0.155, 4.823, 12.423], [6.574, 5.019, 8.076], [10.076, 2.051, 8.673], [5.82, 3.424, 5.752], [1.513, 3.198, 9.952], [6.856, 0.928, 10.923], [4.044, 2.481, 12.803], [1.457, 5.67, 11.924], [6.456, 7.503, 5.394], [2.723, 0.966, 10.098], [9.858, 4.56, 9.596], [7.07, 8.876, 7.608], [1.572, 7.038, 12.794], [6.831, 4.152, 11.102], [6.596, 4.837, 9.655], [9.163, 4.885, 13.093], [5.155, 1.356, 13.23], [9.676, 0.477, 10.756], [3.097, 2.569, 7.784], [2.08, 8.963, 5.588], [1.762, 10.338, 6.419], [2.645, 7.499, 6.07], [8.332, 1.097, 7.068], [2.472, 10.2, 7.863], [7.482, 9.965, 5.248], [10.321, 6.966, 8.118], [2.379, 8.85, 9.992], [4.007, 6.961, 5.381], [0.438, 5.712, 9.064], [2.92, 9.812, 12.244], [2.395, 1.121, 5.664], [9.507, 10.296, 9.237], [4.012, 3.228, 10.225], [0.201, 0.15, 6.748], [9.241, 6.435, 6.997], [7.943, 5.784, 7.688], [10.416, 3.048, 9.859], [3.154, 8.936, 8.596], [0.55, 10.311, 11.308], [2.843, 2.454, 9.414], [5.884, 4.93, 5.096], [5.367, 3.587, 21.772], [5.37, 7.087, 21.765], [7.895, 0.094, 21.966], [-0.139, 7.062, 19.66], [7.892, 7.092, 21.963], [4.111, 0.087, 23.349], [5.266, 0.121, 19.71], [9.36, 3.59, 23.361], [2.641, 7.084, 21.956], [1.091, 7.292, 18.054], [3.068, 5.607, 16.031], [0.12, 0.1, 21.768], [8.789, 3.624, 14.044], [1.162, 5.34, 19.892], [4.112, 3.585, 23.355], [7.853, 1.611, 18.356], [2.456, 8.728, 18.451], [5.401, 1.839, 23.729], [1.265, 1.862, 20.105], [0.116, 3.587, 21.778], [9.361, 7.09, 23.35], [7.647, 5.379, 18.376], [10.18, 3.579, 19.705], [2.961, 1.833, 23.784], [4.022, 8.962, 19.689], [7.694, 1.994, 16.395], [0.152, 8.842, 23.712], [6.457, 7.165, 18.352], [1.529, 8.838, 22.245], [0.118, 7.086, 21.768], [2.645, 0.09, 21.959], [2.962, 8.835, 23.77], [9.214, 8.742, 19.831], [-0.062, 0.042, 19.638], [4.928, 3.718, 19.667], [6.495, 1.864, 20.018], [8.211, 5.345, 23.783], [9.364, 0.091, 23.353], [5.371, 0.097, 21.77], [1.525, 1.837, 22.258], [0.342, 5.408, 16.429], [5.4, 8.838, 23.717], [2.767, 1.454, 16.388], [6.777, 5.34, 22.254], [2.312, 2.01, 18.257], [7.892, 3.59, 21.975], [3.581, 6.933, 18.1], [2.962, 5.34, 23.781], [4.988, 6.999, 19.706], [6.779, 8.842, 22.253], [9.282, 1.689, 19.897], [7.996, 4.933, 16.338], [7.742, 8.806, 18.443], [9.052, -0.027, 18.063], [4.109, 7.085, 23.344], [1.524, 5.334, 22.257], [8.213, 8.841, 23.781], [1.872, 5.324, 17.77], [0.151, 5.342, 23.729], [6.777, 1.841, 22.26], [6.569, 8.94, 20.162], [0.891, 3.455, 18.077], [6.451, -0.033, 18.12], [3.942, 5.328, 20.081], [6.46, 5.275, 20.137], [5.926, 4.175, 17.959], [1.255, 8.791, 20.156], [9.138, 5.484, 19.816], [8.213, 1.84, 23.788], [5.4, 5.339, 23.721], [0.153, 1.837, 23.732], [2.641, 3.586, 21.972], [8.524, 3.525, 18.512], [3.434, 3.834, 17.92], [4.756, 4.597, 16.513], [3.998, 7.226, 16.057], [9.294, 6.077, 15.939], [9.132, 6.198, 14.091], [7.967, 7.737, 10.95], [3.861, 7.885, 14.349], [7.779, 9.037, 15.904], [2.456, 8.504, 13.411], [8.402, -0.712, 15.244], [6.814, 7.847, 10.885], [5.478, 6.294, 16.114], [9.03, -0.026, 14.572], [6.561, 1.93, 13.802], [3.996, 1.715, 19.369], [4.481, 0.385, 14.343], [1.48, 0.042, 18.251], [1.749, 9.585, 14.707], [8.899, 7.08, 17.668], [7.325, 3.049, 15.03], [3.15, -0.022, 15.497], [5.525, 3.688, 15.282], [3.592, 9.14, 16.751]]}, "run_times": ["melt and quench of 2 cells with the learned potential PET-MAD, 64 runs (168 atoms): 2,254 to 6,858 s each on 4 vCPUs (AMD EPYC, Intel Xeon).", "r²SCAN relaxation, 124 runs (168 atoms): 97 to 1,110 s each on 16 vCPUs (AMD EPYC, Intel Xeon).", "HSE06 single point, 4 runs (168 atoms): 434 to 783 s each on 16 vCPUs (AMD EPYC, Intel Xeon)."]}